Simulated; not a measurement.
{"formula": "Sr2MgIr4Sn3", "space_group": "P-4m2", "property": "plasma frequency and Fermi velocity", "method": {"name": "r²SCAN", "program": "The DFT code and BoltzTraP2 26.3.1", "known_error": "In our tests on 28 metals, its plasma frequencies missed the measured ones by 13% in the median and were mostly too high, most of all in the magnets Fe and FeSn, at 1.7 and 2.6 times the measured."}, "notes": ["BoltzTraP2 interpolated the bands from 105 irreducible k-points. The sums over the Fermi surface are at 300 K, without spin–orbit coupling. The plasma frequency is Drude's, unscreened. All electrons are taken to have one mean free path λ, which isn't calculated. Correlations that make electrons heavier are left out."], "values": {"plasma_frequency_eV": 3.49, "rms_fermi_velocity_1e5_m_per_s": 5.23, "resistivity_times_mean_free_path_1e-16_ohm_m2": 21.4, "lowest_plasma_frequency_eV": 3.32, "highest_plasma_frequency_eV": 3.57, "resistivity_times_mean_free_path_along_best_axis_1e-16_ohm_m2": 20.0, "resistivity_times_mean_free_path_along_worst_axis_1e-16_ohm_m2": 24.9}, "structure": {"cell": {"a": 4.417, "c": 11.161}, "sites": [["Sr", "2g", 0, 0.5, 0.2528], ["Mg", "1a", 0, 0, 0], ["Ir", "1c", 0.5, 0.5, 0.5], ["Ir", "1d", 0, 0, 0.5], ["Ir", "2g", 0, 0.5, 0.8651], ["Sn", "1b", 0.5, 0.5, 0], ["Sn", "2g", 0, 0.5, 0.6279]], "relaxed_in": "r²SCAN", "starting_structure": "a calculated one from the Alexandria database"}, "ground_state": {"method": "r²SCAN", "program": "dft", "energy_above_hull_meV_per_atom": 25, "magnetic_order": "none"}, "notes_on_the_results": {"notes": ["The plasma frequency is 3.57 eV in the ab plane and 3.32 along c, with a root mean square of 3.49. On their own k-mesh, these sums have 0.37 states per eV and atom at the Fermi level.", "The resistivity times λ is 20.0 × 10⁻¹⁶ Ω m² in the ab plane and 24.9 along c, with a harmonic mean of 21.4."]}, "run_times": {"this_property": ["r²SCAN single point with band energies (10 atoms, 196 k-points, bands at 50 k-points): 42 s on 4 vCPUs (Intel Xeon).", "r²SCAN single point with band energies, 2 runs (10 atoms, 196 k-points): 14 s (bands at 105 k-points) and 34 s (bands at 320 k-points) on 16 vCPUs (AMD EPYC).", "BoltzTraP2, band interpolation and Boltzmann transport, 2 runs (10 atoms, 8 bands): 4 s (50 irreducible k-points) and 4 s (105 irreducible k-points) on 4 vCPUs (AMD EPYC).", "Together these used 16 vCPU-minutes."]}}